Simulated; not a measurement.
{"formula": "Sr2Ir4Ga3Sn", "space_group": "P-4m2", "property": "relaxed structure and formation energy", "method": {"name": "r²SCAN", "program": "our DFT code", "known_error": "On alloys and other crystals with few anions or none in our tests, it missed measured formation enthalpies by 0.05 eV per atom and volumes by 1.5% on average. Its competing phases and elements may have used any of our builds. Put on one zero, their energies agreed within 0.13 meV per atom in nine of ten, but about one magnetic run in fifty ended in another state."}, "notes": ["A learned potential took the relaxation's first steps, and DFT finished it. No distortion of lower symmetry was looked for, except any that an order of spins or orbitals brings, so the crystal may be unstable against one.", "The values with spin–orbit coupling rest on a further run, with no atom moved. All the others leave it out. In our tests on six compounds, our DFT code and VASP differed by 0.01 eV per atom on average in the coupling's effect on the formation energy.", "The hull is built from a list of measured and predicted phases of these elements, in the same method. Most of those were relaxed by a learned potential and then loosely by DFT, which in a few left the potential's cell as it was.", "In our tests the cohesive energies of 22 transition metals missed by 0.4 eV per atom on average, and a compound carries its elements' errors in proportion.", "The states at the Fermi level are averaged over about 0.1 eV.", "A label such as Ir1 counts that element's sites, in the structure's order.", "The formation energy is relative to fcc Sr (ferromagnetic in r²SCAN, unlike the real metal; the moments lower that metal by about 8 meV per Sr atom), fcc Ir, α-Ga and grey Sn.", "Our list of phases has no other structure of this formula, so none was compared.", "r²SCAN puts grey tin, the reference for Sn, about 0.1 eV per atom too far below white tin, the metal (against the real difference in Mehl et al., arXiv:2010.07168). So a metal's formation energy can be about 0.1 eV too high for each Sn atom, as our fit to measured intermetallics also finds, with a wide scatter. That changes its energy above the hull only where elemental Sn is a competing phase."], "values": {"formation_energy_eV_per_atom": -0.584, "energy_above_hull_meV_per_atom": 53, "cohesive_energy_eV_per_atom": 4.97, "band_gap_eV": 0.0, "states_at_fermi_level_per_eV_per_atom": 0.4, "unenhanced_sommerfeld_coefficient_mJ_per_K2_per_mol_of_atoms": 0.94, "density_g_per_cm3": 10.66, "volume_Å3_per_atom": 19.81, "magnetic_order": "none", "formation_energy_with_spin_orbit_eV_per_atom": -0.561, "band_gap_with_spin_orbit_eV": 0.0, "states_at_fermi_level_with_spin_orbit_per_eV_per_atom": 0.42, "dimensions_of_bonding": 3, "is_polar": false, "nearest_neighbours_Å": {"Ir–Ga": 2.51, "Ir–Sn": 2.6, "Sr–Ir": 3.27}, "neighbours": {"Sr": "8 Ir (4 at 3.27 and 4 at 3.37 Å), 6 Ga (4 at 3.31 and 2 at 3.53 Å) and 2 Sn at 3.53 Å", "Ir1 and Ir2": "4 Ga at 2.51 Å, 4 Ir at 3.08 Å and 4 Sr at 3.27 Å [distorted cuboctahedron]", "Ir3": "3 Ga (1 at 2.55 and 2 at 2.60 Å), 2 Sn at 2.60 Å and 4 Sr at 3.37 Å", "Ga1": "4 Ir at 2.60 Å, 4 Sn at 3.08 Å and 4 Sr at 3.53 Å [distorted cuboctahedron]", "Ga2": "5 Ir (4 at 2.51 and 1 at 2.55 Å) and 4 Sr at 3.31 Å", "Sn": "4 Ir at 2.60 Å, 4 Ga at 3.08 Å and 4 Sr at 3.53 Å [distorted cuboctahedron]"}, "shortest_distances_of_other_pairs_Å": {"Ga–Ga": 3.96}, "lowest_mixture_of_other_formulas": [{"formula": "SrIr2Ga2", "space_group": "Fddd", "share_of_atoms": 0.75, "formation_energy_eV_per_atom": -0.674, "structure_is_by_analogy": true}, {"formula": "SrIr2Sn2", "space_group": "P4/nmm", "share_of_atoms": 0.25, "formation_energy_eV_per_atom": -0.524, "structure_is_from": "OQMD"}], "energy_above_that_mixture_meV_per_atom": 53}, "structure": {"cell": {"a": 4.36, "c": 10.42}, "sites": [["Sr", "2g", 0, 0.5, 0.234], ["Ir", "1a", 0, 0, 0], ["Ir", "1b", 0.5, 0.5, 0], ["Ir", "2g", 0, 0.5, 0.636], ["Ga", "1c", 0.5, 0.5, 0.5], ["Ga", "2g", 0, 0.5, 0.881], ["Sn", "1d", 0, 0, 0.5]], "relaxed_in": "r²SCAN", "before_relaxation": {"source": "a calculated one from the Alexandria database", "space_group": "P-4m2", "cell": {"a": 4.409, "c": 10.482}, "sites": [["Sr", "2g", 0, 0.5, 0.2329], ["Ir", "1a", 0, 0, 0], ["Ir", "1b", 0.5, 0.5, 0], ["Ir", "2g", 0, 0.5, 0.636], ["Ga", "1c", 0.5, 0.5, 0.5], ["Ga", "2g", 0, 0.5, 0.8811], ["Sn", "1d", 0, 0, 0.5]]}}, "notes_on_the_results": {"notes": ["No lower state came from starting with parallel spins."]}, "run_times": {"relaxation_and_ground_state": ["The learned potential PET-MAD, first guess at the structure, which DFT may not use (10 atoms): 12 s on 4 vCPUs (AMD EPYC).", "Our DFT code, r²SCAN single point, 5 runs (10 atoms): from 17 s (64 k-points, spin-polarised) to 34 s (432 k-points) on 4 vCPUs (AMD EPYC), summing to 2.1 min.", "Our DFT code, r²SCAN relaxation, 2 runs (10 atoms, 5 steps): 11 s (196 k-points) and 17 s (432 k-points) on 16 vCPUs (AMD EPYC).", "Our DFT code, r²SCAN single point with band energies (10 atoms, 256 k-points, bands at 115 k-points): 15 s on 16 vCPUs (AMD EPYC).", "Our DFT code, r²SCAN single point with density of states (10 atoms, 147 k-points, 1,176-point k-mesh for the density of states): 17 s on 16 vCPUs (AMD EPYC).", "Our DFT code, r²SCAN+SOC single point with density of states (10 atoms, 147 k-points, 1,176-point k-mesh for the density of states): 45 s on 16 vCPUs (AMD EPYC).", "Together these used 37 vCPU-minutes."]}}